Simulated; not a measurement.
{"formula": "FeNi", "space_group": "P6_3/mmc", "property": "magnetocrystalline anisotropy and orbital moments", "method": {"name": "r²SCAN with spin–orbit coupling, in the projected form, by second variation, summed by tetrahedra", "program": "dft", "known_error": "On 20 ferromagnetic metals in our tests, given their measured structures and orders, it had the measured easy direction for 16 and the anisotropy constant within a factor of two for 10, but another order can reverse its sign. r²SCAN has no unique form for spins that can tilt. On 60 random magnets with small cells, in the DFT code but with smearing, older PAW data and coarser k-meshes, the spin–orbit part in its multicollinear form, which we trust less, differed from the projected form's by a median of 21%, and had the other sign for 6. In the projected form, second variation came within 10% of self-consistent runs for 56 of the 58 of those that had both."}, "notes": ["The anisotropy is for 0 K, and includes the dipolar energy. We haven't tested the orbital moments against measurements.", "The remaining notes are on the crystal's structure and ground state.", "r²SCAN puts the magnetic metals Cr, Fe and Co too low in energy beside many of their compounds, so one that has been made can seem unstable, most of all where that element is among its competing phases.", "r²SCAN can give a metal moments that are too large, or that the real one lacks, and can choose the wrong order."], "caution": "Some of these results are doubtful; see the notes after them.", "structure": {"cell": {"a": 2.515, "c": 8.183}, "sites": [["Fe", "2a", 0, 0, 0], ["Ni", "2c", "1/3", "2/3", 0.25]], "relaxed_in": "r²SCAN", "starting_structure": "a calculated one from the Alexandria database"}, "values": {"anisotropy_constant_MJ_per_m3": -0.34, "anisotropy_energy_meV_per_magnetic_atom": -0.023, "easy_plane_at_right_angles_to": "c", "direction_is_clear_of_the_k_point_error": true, "field_that_turns_it_out_of_the_plane_T": 0.46, "spin_magnetisation_T": 1.83, "orbital_moments_μB": {"spins along c": {"Fe": 0.061, "Ni": 0.054}, "spins along a": {"Fe": 0.053, "Ni": 0.053}}}, "measured": ["Measured on FeNi (L1_0, P4/mmm): magnetic anisotropy constant 1.3 MJ/m³ (298 K).", "Measured on FeNi (L1_0, P4/mmm): magnetic anisotropy constant 1.3 MJ/m³ (uniaxial Ku, partially ordered, order parameter 0.4).", "Measured on Ni50Fe50 (Fm-3m): saturation magnetisation 1.6 T (nominal composition, typical value).", "Measured on Ni50Fe50 (Fm-3m): saturation magnetisation 1.596 T (298 K).", "Measured on Ni50Fe50 (fcc, Fm-3m): saturation magnetisation 1.6 T."], "ground_state": {"method": "r²SCAN", "program": "dft", "energy_above_hull_meV_per_atom": 116, "magnetic_order": "ferromagnetic"}, "notes_on_the_results": {"notes": ["Spin–orbit coupling is added to the collinear state by second variation. In r²SCAN the spin moments within atomic spheres are Fe 2.89, Ni 0.81 μB. The magnetic atoms are taken to be those of Fe and Ni.", "The spins lie in the plane at right angles to c. Along c they cost 0.0235 meV per magnetic atom more, so K = −0.335 MJ/m³, to within about 0.044 from the k-points and how they are summed.", "In meV per magnetic atom, the energy along a less that along c is made of −0.0023 from spin–orbit coupling in second variation with smearing, +0.0062 from removing the smearing and −0.0274 from the dipolar fields between the atoms (without a sample's shape). Half the change in each element's spin–orbit energy is Fe +0.0344, Ni −0.0360. That splits what two elements cause together equally between them, and would add up to the first part if second order were exact. The shares leave out what removing the smearing adds, so they are at best a rough guide to which element causes the anisotropy.", "Orbital moments are means over a site's atoms, projected on orthogonalised (Löwdin) atomic orbitals, in second variation, and positive where parallel to the atom's spin.", "As a magnet it has no easy axis, and so no magnetic hardness.", "The elements' parts nearly cancel, so second variation may be far off a self-consistent result.", "The dipolar part is summed over the spin density of the run without spin–orbit coupling. It leaves out each atom's field on itself, taking an atom to be all the points that lie nearest to it. With touching spheres as the atoms, it would be −0.0271 meV per magnetic atom, in place of −0.0274.", "In its projected form, r²SCAN sees the spin density only along the direction that is being tested, so a tilt of the spins away from that direction has no exchange field.", "The finest k-mesh has 30,375 points. The directions' energies are summed on it by tetrahedra, which have no smearing but converge more slowly with the k-mesh. The density, the spin and orbital moments and the elements' shares have a Gaussian smearing of 0.1 eV. The PAW data and the cutoff, of 561 eV, are the defaults of the DFT code.", "The remaining notes are on the crystal's structure and ground state.", "The crystal lies 116 meV per atom above another structure of this formula, a measured one (COD 9010017) in space group P4/mmm."]}, "run_times": {"this_property": ["r²SCAN single point (4 atoms, 1,125 k-points, spin-polarised): 12 s on 4 vCPUs (Intel Xeon).", "NumPy and SciPy, dipolar sum over the spin density: 2 s on 4 vCPUs (Intel Xeon).", "r²SCAN single point with force-theorem magnetic anisotropy, continued from the converged state, 2 runs (4 atoms, 1,125 k-points, spin-polarised): 1.8 min (9,000-point k-mesh for the non-self-consistent bands) and 3.2 min (30,375-point k-mesh for the non-self-consistent bands) on 4 vCPUs (Intel Xeon).", "Together these used 21 vCPU-minutes."]}}